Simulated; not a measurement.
{"formula": "Cs3MgSn2Cl9", "space_group": "P-3m1", "property": "orbital make-up of the electronic states", "method": {"name": "r²SCAN+rVV10, with Löwdin's projections of the states", "program": "our DFT code", "known_error": "In our tests on 61 crystals, our DFT code and VASP agreed within 0.05 eV on a centre and 1 point on a share nine times in ten, but another choice of orbitals often changes a share by 10 to 60% of itself, and typically moves a centre by 0.1 eV, or by 0.3 for an early metal's d and 0.7 for a metal's p."}, "notes": ["Our DFT code projects the states on free atoms' orbitals, made orthogonal by Löwdin's method, and our own script averages over energy, so counts and shares are approximate.", "A shell's centre is the mean energy of the middle 80% of its filled states, over all its element's atoms, and its marks are the means around their 10% and 90% points. Its count includes its share of the bonds, so a formally empty shell has one too.", "Energies are from the valence-band top, and states are counted down to −17 eV. A shell may have gaps between its marks, so its centre is a mean and needn't be a level. Weight in a distant band can pull a mark far out, and the centre too.", "The shares of the highest filled and the lowest empty state are means over any states that are degenerate with them. Those within 0.3 eV can differ, since a flatter band nearby can outweigh that state.", "The rest of the states lies in shells that aren't named, such as most elements' outer s, or in no orbital, as between the atoms. Most metals' empty p shells aren't projected on, so their neighbours' counts and shares take in part of that weight.", "The empty d shell of Cs isn't projected on, so the other atoms' shares take in part of that weight.", "These states are calculated without spin–orbit coupling, which would split Cs 5p and Sn 5p.", "The remaining notes are on the crystal's structure and ground state.", "The gap of a halide in r²SCAN+rVV10 is typically 25 to 35% too narrow, by our tests."], "structure": {"cell": {"a": 7.585, "c": 9.258}, "sites": [["Cs", "1a", 0, 0, 0], ["Cs", "2d", "1/3", "2/3", 0.3389], ["Mg", "1b", 0, 0, 0.5], ["Sn", "2d", "1/3", "2/3", 0.8212], ["Cl", "3e", 0.5, 0, 0], ["Cl", "6i", 0.1549, 0.8451, 0.6559]], "relaxed_in": "r²SCAN+rVV10", "starting_structure": "a calculated one from the Alexandria database"}, "values": {"filled_shells": {"Cs 5p": {"electrons_per_atom": 6.0, "centre_eV": -7.78, "lower_mark_eV": -7.8, "upper_mark_eV": -7.7}, "Sn 5s": {"electrons_per_atom": 1.9, "centre_eV": -4.8, "lower_mark_eV": -8.7, "upper_mark_eV": -0.3}, "Sn 5p": {"electrons_per_atom": 1.4, "centre_eV": null, "lower_mark_eV": null, "upper_mark_eV": -2.5}, "Cl 3p": {"electrons_per_atom": 5.6, "centre_eV": -2.92, "lower_mark_eV": -4.7, "upper_mark_eV": -1.9}}, "shares_within_0.3_eV_of_the_valence_band_top_percent": {"Cl 3p": 53, "Sn 5s": 38, "Sn 5p": 5, "the rest": 5}, "shares_within_0.3_eV_of_the_conduction_band_bottom_percent": {"Sn 5p": 74, "Cl 3p": 6, "the rest": 20}, "shares_of_the_highest_filled_state_percent": {"Cl 3p": 52, "Sn 5s": 39, "Sn 5p": 6, "the rest": 4}, "shares_of_the_lowest_empty_state_percent": {"Sn 5p": 73, "Cl 3p": 2, "the rest": 24}}, "ground_state": {"method": "r²SCAN+rVV10", "program": "our DFT code", "energy_above_hull_meV_per_atom": 23, "magnetic_order": "none"}, "notes_on_the_results": {"notes": ["Part of Sn 5p lies far down, among the s bands, which pull its lower mark down to −15.3 eV, and can pull its centre too, which comes out at −6.09 eV, so neither is given as a value.", "The highest energy at which Cs 5p holds most of the states is −7.68 eV, with no empty range between that and the next filled states."]}, "run_times": {"this_property": ["Our DFT code, r²SCAN+rVV10 single point with density of states (15 atoms, 48 k-points, 486-point k-mesh for the density of states): 20 s on 16 vCPUs (Intel Xeon)."]}}